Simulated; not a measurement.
{"formula": "Zr6AlO", "space_group": "R-3", "property": "relaxed structure and formation energy", "method": {"name": "r²SCAN", "program": "dft", "known_error": "On alloys and other crystals with few anions or none in our tests, it missed measured formation enthalpies by 0.05 eV per atom and volumes by 1.5% on average. Its competing phases and elements may have used one too. Put on one zero, their energies agreed within 0.13 meV per atom in nine of ten, but about one magnetic run in fifty ended in another state."}, "notes": ["A learned potential took the relaxation's first steps, and DFT finished it. No distortion of lower symmetry was looked for, except any that an order of spins or orbitals brings, so the crystal may be unstable against one.", "The hull is built from a list of measured and predicted phases of these elements, in the same method. Most of those were relaxed by a learned potential and then loosely by DFT, which in a few left the potential's cell as it was.", "In our tests the cohesive energies of 22 transition metals missed by 0.4 eV per atom on average, and a compound carries its elements' errors in proportion.", "The states at the Fermi level are averaged over about 0.1 eV.", "The formation energy is relative to ω-Zr (lower in r²SCAN than its usual form), fcc Al and O₂ molecules.", "Our list of phases has no other structure of this formula, so none was compared."], "values": {"formation_energy_eV_per_atom": -0.826, "energy_above_hull_meV_per_atom": 89, "cohesive_energy_eV_per_atom": 5.9, "band_gap_eV": 0.0, "states_at_fermi_level_per_eV_per_atom": 0.87, "unenhanced_sommerfeld_coefficient_mJ_per_K2_per_mol_of_atoms": 2.05, "density_g_per_cm3": 6.18, "volume_Å3_per_atom": 19.81, "magnetic_order": "none", "dimensions_of_bonding": 3, "is_polar": false, "nearest_neighbours_Å": {"Zr–O": 2.27, "Zr–Al": 3.07}, "neighbours": {"Zr": "1 O at 2.27 Å, 10 Zr at 3.01 to 3.57 Å and 2 Al at 3.07 and 3.21 Å", "Al": "12 Zr (6 at 3.07 and 6 at 3.21 Å) [cuboctahedron]", "O": "6 Zr at 2.27 Å [OZr₆ octahedron]"}, "lowest_mixture_of_other_formulas": [{"formula": "Zr3Al", "space_group": "Pm-3m", "share_of_atoms": 0.5, "formation_energy_eV_per_atom": -0.309, "structure_is_from": "the Materials Project"}, {"formula": "Zr3O", "space_group": "R-3c", "share_of_atoms": 0.5, "formation_energy_eV_per_atom": -1.52, "structure_is_from": "the Materials Project"}], "energy_above_that_mixture_meV_per_atom": 89}, "structure": {"cell": {"a": 8.475, "c": 7.646}, "sites": [["Zr", "18f", 0.0732, 0.2522, 0.6625], ["Al", "3a", 0, 0, 0], ["O", "3b", 0, 0, 0.5]], "relaxed_in": "r²SCAN", "before_relaxation": {"source": "a calculated one from the Alexandria database", "space_group": "R-3", "cell": {"a": 8.492, "c": 7.694}, "sites": [["Zr", "18f", 0.0708, 0.2522, 0.6634], ["Al", "3a", 0, 0, 0], ["O", "3b", 0, 0, 0.5]]}}, "notes_on_the_results": {"notes": ["No lower state came from starting with parallel or opposed spins."]}, "run_times": {"relaxation_and_ground_state": ["The learned potential PET-MAD, first guess at the structure, which DFT may not use (8 atoms): 11 s on 4 vCPUs (Intel Xeon).", "r²SCAN single point, 8 runs (8 atoms): from 8 s (250 k-points, light settings) to 21 s (250 k-points, spin-polarised, light settings) on 4 vCPUs (AMD EPYC), summing to 1.8 min.", "r²SCAN single point, 8 runs (spin-polarised, light settings): from 9 s (16 atoms, 5×5×5 k-mesh) to 17 s (8 atoms, 250 k-points) on 16 vCPUs (AMD EPYC), summing to 98 s.", "r²SCAN relaxation (8 atoms, 275 k-points, 6 steps): 9 s on 16 vCPUs (AMD EPYC).", "r²SCAN single point with band energies (8 atoms, 7×7×7 k-mesh, bands at 222 k-points): 11 s on 16 vCPUs (AMD EPYC).", "Together these used 39 vCPU-minutes."]}}